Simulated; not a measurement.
{"formula": "Li4ZnTeO6", "space_group": "C2", "property": "effective masses", "method": {"name": "r²SCAN without spin–orbit coupling or phonons, as the bare bands' conductivity masses, averaged over each edge's carriers at 300 K", "program": "The DFT code and BoltzTraP2 26.3.1", "known_error": "In our tests against HSE06 with spin–orbit coupling, r²SCAN's mean masses were 8% off for the electrons of 12 semiconductors and 13% off for the holes of nine, which were mostly too light."}, "notes": ["A carrier's mass is the harmonic mean over directions.", "The distance to the next band is the least at one k-point, among the states within 0.1 eV of the edge.", "Coordinates of k are in the reciprocal axes of the conventional cell.", "The remaining notes are on the crystal's structure and ground state.", "The gap in r²SCAN is typically 20 to 30% too narrow, by our tests."], "structure": {"cell": {"a": 5.196, "b": 8.915, "c": 5.14, "beta": 110.51}, "sites": [["Li", "2a", 0, 0, 0], ["Li", "2a", 0, 0.3248, 0], ["Li", "2a", 0, 0.6633, 0], ["Li", "2b", 0, 0.1623, 0.5], ["Zn", "2b", 0, 0.8303, 0.5], ["Te", "2b", 0, 0.4959, 0.5], ["O", "4c", 0.2285, 0.4946, 0.2751], ["O", "4c", 0.2267, 0.6509, 0.7359], ["O", "4c", 0.2342, 0.3443, 0.7356]], "relaxed_in": "r²SCAN", "starting_structure": "a calculated one from the Open Quantum Materials Database"}, "values": {"electron_mass_mₑ": 0.59, "electron_masses_by_direction_mₑ": {"at 8° from [101]": 0.53, "along b": 0.58, "at 8° from [10−1]": 0.67}, "electron_density_of_states_mass_mₑ": 0.58, "effective_density_of_conduction_states_at_300_K_per_cm3": 1.1e+19, "conduction_bottom_at": "Γ", "distance_to_the_next_conduction_band_eV": 3.34, "hole_mass_mₑ": 2.9, "hole_masses_by_direction_mₑ": {"at 5° from [101]": 1.8, "along b": 2.4, "at 4° from [10−1]": 17}, "hole_density_of_states_mass_mₑ": 5.9, "effective_density_of_valence_states_at_300_K_per_cm3": 3.6e+20, "valence_top_at": "near k = (0.14, 1, −0.12)", "distance_to_the_next_valence_band_eV": 0.06}, "ground_state": {"method": "r²SCAN", "program": "dft", "energy_above_hull_meV_per_atom": 0, "magnetic_order": "none"}, "run_times": {"this_property": ["r²SCAN single point with band energies, 5 runs (12 atoms, 100 k-points): from 6 s (bands at 169 k-points) to 17 s (bands at 320 k-points) on 16 vCPUs, summing to 49 s.", "r²SCAN single point with band energies (12 atoms, 100 k-points, bands at 1 k-point): 11 s on 4 vCPUs (Intel Xeon).", "BoltzTraP2, band interpolation and Boltzmann transport (12 atoms, 3 bands, 571 irreducible k-points): 16 s on 4 vCPUs (AMD EPYC).", "Together these used 15 vCPU-minutes."]}}